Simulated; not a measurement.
{"material": "amorphous Zr₅₇Si₃₀W₁₃", "family": "amorphous metals", "design": {"base": "Zr", "second": "Si", "second_percent": 30, "third": "W", "third_percent": 13, "fourth": null, "fourth_percent": 0}, "nominal_atomic_percent": {"Si": 30.0, "W": 13.0, "Zr": 57.0}, "method": "The learned potential PET-MAD-S 1.6 cooled 6 melts of about 100 atoms (starting temperature 2700 to 3200 K) at 30 to 35 K/ps, with its pressure corrected to DFT's, to 45% of their starting temperature, and then to 300 K in a few ps. r²SCAN then relaxed each glass's atoms and volume at 0 K. So fast a quench leaves more disorder than a real glass has, and the composition may really crystallise or unmix. VASP then calculated the cells in r²SCAN at one k-point, without spin. A cell counts as relaxed if no force is over 0.15 eV/Å. For the moduli, our DFT code relaxed the atoms of each cell further, to a tolerance of 0.01 eV/Å, in r²SCAN at one k-point, at VASP's volume and with spin treated as in VASP. In the cells that gave moduli, atoms moved by up to 0.67 Å, so some of the moduli are of a slightly different structure from the other values'. Our DFT code then relaxed the atoms again under each of six strains, at ±1%. A cell gives no moduli if an atom then moves by over 0.15 Å. The cells that stay elastic may be stiffer than the others. A standard error from two or three cells can be far too small. One k-point is coarse for a metal, so a finer mesh could move the moduli either way. The moduli are Voigt's averages, an upper bound. Neighbours are counted within the mean of their solid-angle shells, and their means are over the atoms. The mean bond length averages each kind of bond's median. In the list of neighbours alone, the pairs of Zr with any metal are instead counted up to the first minimum in each pair's radial distribution function, pooled over our metallic glasses: 4.02 Å for W–Zr and 4.18 Å for Zr–Zr. Those minima are broad, and cutoffs that were 0.1 Å shorter would lower the count around Zr by 2%. The longest of those pairs needn't touch. The solid-angle shells leave out a large atom's furthest neighbours, so the mean coordination number is under this list's average of 13.0, and the mean bond length is shorter than it would be over this list's pairs. Counts up to those minima weren't in the check against measurements. The formation energy is from the elements' crystals and molecules, whose runs had their own cutoff and k-meshes, with no correction.", "check_against_measurements": {"summary": "Against measurements on amorphous metals, this method's mean error, and its root-mean-square error in a change, were: density 3% high and 9% (31 cases); Young's modulus 9% low and 17% (58 cases, and 2 with no value). Over amorphous materials of all sorts, they were 1% high and 2% for 50 bond lengths, and 1% high and 13% for 53 coordination numbers. No formation energy or thermal conductivity was compared. Magnetisations were compared almost only for alloys rich in Fe, Co and Ni. The spins start parallel, so a dilute alloy can keep a moment here and really be no ferromagnet, as Co₄₅Y₅₅ did, with 0.12 T. Moduli for which DFT relaxed the atoms under strain, as here, weren't compared with measurements. In those that were, a learned potential proposed how the atoms shift, which relaxes them less fully, and so gives stiffer values. So this record's method is probably further below measured moduli, on average, than that comparison shows.", "properties": {"density": {"bar": "missed, with an error in a change of 9%, against a bar of 5.5% and 80% for predicting no change", "least_change_taken_as_resolved": "10%"}, "Young's modulus": {"bar": "unchecked", "least_change_taken_as_resolved": "22%"}}}, "caution": "Some of these results are doubtful; see the notes after them.", "density_g_per_cm3": {"mean": 7.231, "standard_error": 0.01, "cells": 6}, "youngs_modulus_gpa": {"mean": 118.937, "standard_error": 1.551, "cells": 3}, "mean_coordination": {"mean": 11.953, "standard_error": 0.032, "cells": 6}, "mean_bond_length_angstrom": {"mean": 3.019, "standard_error": 0.003, "cells": 6}, "formation_energy_ev_per_atom": {"mean": -0.404, "standard_error": 0.006, "cells": 6}, "reuss_lower_bound_on_youngs_modulus_gpa": 114.315, "neighbours": {"Si": {"Si": {"number": 1.067, "median_distance_angstrom": 2.852}, "W": {"number": 1.111, "median_distance_angstrom": 2.615}, "Zr": {"number": 7.506, "median_distance_angstrom": 2.821}}, "W": {"Si": {"number": 2.564, "median_distance_angstrom": 2.615}, "W": {"number": 1.795, "median_distance_angstrom": 2.702}, "Zr": {"number": 8.0, "median_distance_angstrom": 3.092}}, "Zr": {"Si": {"number": 3.95, "median_distance_angstrom": 2.821}, "W": {"number": 1.825, "median_distance_angstrom": 3.092}, "Zr": {"number": 9.07, "median_distance_angstrom": 3.367}}}, "notes_on_the_results": {"remarks": ["Cell 2 gave no elastic constants. An atom moved by over 0.15 Å under a strain of 1%, which doesn't count as elastic.", "Cell 4 gave no elastic constants. An atom moved by over 0.15 Å under a strain of 1%, which doesn't count as elastic.", "Cell 6 gave no elastic constants. An atom moved by over 0.15 Å under a strain of 1%, which doesn't count as elastic.", "For Si–Si, over half of the pairs counted lie more than 0.4 Å beyond the sum of their covalent radii, so the figures may take in near contacts as well as bonds."]}, "run_times": ["tight r²SCAN relaxation in our DFT code, 6 runs (100 atoms): 30 to 115 s each on 16 vCPUs (AMD EPYC, Intel Xeon).", "r²SCAN relaxations in our DFT code at a strain of each sign, 25 runs (100 atoms): 46 to 215 s each on 16 vCPUs (AMD EPYC, Intel Xeon)."]}